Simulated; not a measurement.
{"formula": "Y2Ir4Ge3Si", "space_group": "P-4m2", "property": "relaxed structure and formation energy", "method": {"name": "r²SCAN", "program": "our DFT code", "known_error": "On alloys and other crystals with few anions or none in our tests, it missed measured formation enthalpies by 0.05 eV per atom and volumes by 1.5% on average. Its competing phases and elements may have used any of our builds. Put on one zero, their energies agreed within 0.13 meV per atom in nine of ten, but about one magnetic run in fifty ended in another state."}, "notes": ["A learned potential took the relaxation's first steps, and DFT finished it. No distortion of lower symmetry was looked for, except any that an order of spins or orbitals brings, so the crystal may be unstable against one.", "The values with spin–orbit coupling rest on a further run, with no atom moved. All the others leave it out. In our tests on six compounds, our DFT code and VASP differed by 0.01 eV per atom on average in the coupling's effect on the formation energy.", "The hull is built from a list of measured and predicted phases of these elements, in the same method. Most of those were relaxed by a learned potential and then loosely by DFT, which in a few left the potential's cell as it was.", "In our tests the cohesive energies of 22 transition metals missed by 0.4 eV per atom on average, and a compound carries its elements' errors in proportion.", "The states at the Fermi level are averaged over about 0.1 eV.", "A label such as Ir1 counts that element's sites, in the structure's order.", "The formation energy is relative to hcp Y (ferromagnetic in r²SCAN, unlike the real metal; the moments lower that metal by about 40 meV per Y atom), fcc Ir, diamond Ge and diamond Si.", "Our list of phases has no other structure of this formula, so none was compared."], "values": {"formation_energy_eV_per_atom": -0.898, "energy_above_hull_meV_per_atom": 29, "cohesive_energy_eV_per_atom": 6.2, "band_gap_eV": 0.0, "states_at_fermi_level_per_eV_per_atom": 0.47, "unenhanced_sommerfeld_coefficient_mJ_per_K2_per_mol_of_atoms": 1.1, "density_g_per_cm3": 11.35, "volume_Å3_per_atom": 17.46, "magnetic_order": "none", "formation_energy_with_spin_orbit_eV_per_atom": -0.885, "band_gap_with_spin_orbit_eV": 0.0, "states_at_fermi_level_with_spin_orbit_per_eV_per_atom": 0.49, "dimensions_of_bonding": 3, "is_polar": false, "nearest_neighbours_Å": {"Ir–Ge": 2.41, "Ir–Si": 2.44, "Y–Ir": 3.19}, "neighbours": {"Y": "8 Ir (4 at 3.19 and 4 at 3.30 Å), 6 Ge (4 at 3.19 and 2 at 3.22 Å) and 2 Si at 3.22 Å", "Ir1 and Ir2": "4 Ge at 2.48 Å, 4 Ir at 2.95 Å and 4 Y at 3.30 Å", "Ir3": "3 Ge (1 at 2.41 and 2 at 2.44 Å), 2 Si at 2.44 Å and 4 Y at 3.19 Å", "Ge1": "4 Ir at 2.44 Å, 4 Si at 2.95 Å and 4 Y at 3.22 Å", "Ge2": "5 Ir (1 at 2.41 and 4 at 2.48 Å) and 4 Y at 3.19 Å", "Si": "4 Ir at 2.44 Å, 4 Ge at 2.95 Å and 4 Y at 3.22 Å"}, "shortest_distances_of_other_pairs_Å": {"Ge–Ge": 3.98}, "lowest_mixture_of_other_formulas": [{"formula": "YIr2GeSi", "space_group": "P4/nmm", "share_of_atoms": 0.5, "formation_energy_eV_per_atom": -1.011, "structure_is_from": "OQMD"}, {"formula": "Y4Ir7Ge6", "space_group": "Im-3m", "share_of_atoms": 0.364, "formation_energy_eV_per_atom": -0.942, "structure_is_by_analogy": true}, {"formula": "Y2Ir3Ge5", "space_group": "Ibam", "share_of_atoms": 0.071, "formation_energy_eV_per_atom": -0.78, "structure_is_from": "the Materials Project"}, {"formula": "Ir4Ge5", "space_group": "P-4c2", "share_of_atoms": 0.064, "formation_energy_eV_per_atom": -0.355, "structure_is_from": "the Materials Project"}], "energy_above_that_mixture_meV_per_atom": 29}, "structure": {"cell": {"a": 4.175, "c": 10.013}, "sites": [["Y", "2g", 0, 0.5, 0.2549], ["Ir", "1a", 0, 0, 0], ["Ir", "1b", 0.5, 0.5, 0], ["Ir", "2g", 0, 0.5, 0.6253], ["Ge", "1c", 0.5, 0.5, 0.5], ["Ge", "2g", 0, 0.5, 0.8664], ["Si", "1d", 0, 0, 0.5]], "relaxed_in": "r²SCAN", "before_relaxation": {"source": "a calculated one from the Alexandria database", "space_group": "P-4m2", "cell": {"a": 4.206, "c": 10.092}, "sites": [["Y", "2g", 0, 0.5, 0.2556], ["Ir", "1a", 0, 0, 0], ["Ir", "1b", 0.5, 0.5, 0], ["Ir", "2g", 0, 0.5, 0.6249], ["Ge", "1c", 0.5, 0.5, 0.5], ["Ge", "2g", 0, 0.5, 0.8658], ["Si", "1d", 0, 0, 0.5]]}}, "notes_on_the_results": {"notes": ["No lower state came from starting with parallel spins."]}, "run_times": {"relaxation_and_ground_state": ["The learned potential PET-MAD, first guess at the structure, which DFT may not use (10 atoms): 9 s on 4 vCPUs (AMD EPYC).", "Our DFT code, r²SCAN single point, 5 runs (10 atoms): from 14 s (196 k-points, light settings) to 27 s (486 k-points) on 4 vCPUs (AMD EPYC), summing to 93 s.", "Our DFT code, r²SCAN relaxation, 2 runs (10 atoms): 11 s (256 k-points, 6 steps) and 14 s (486 k-points, 4 steps) on 16 vCPUs (AMD EPYC).", "Our DFT code, r²SCAN single point with band energies (10 atoms, 256 k-points, bands at 126 k-points): 16 s on 16 vCPUs (AMD EPYC).", "Our DFT code, r²SCAN single point with density of states (10 atoms, 147 k-points, 1,176-point k-mesh for the density of states): 30 s on 4 vCPUs (AMD EPYC).", "Our DFT code, r²SCAN+SOC single point with density of states (10 atoms, 147 k-points, 1,176-point k-mesh for the density of states): 34 s on 16 vCPUs (AMD EPYC).", "Together these used 29 vCPU-minutes."]}}